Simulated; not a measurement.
{"formula": "Mn2Ga2Ge", "space_group": "C2/m", "property": "magnetic moments under pressure", "method": {"name": "r²SCAN, from cells of slightly less and more volume with the shape and atoms relaxed, at 0 K", "program": "dft", "known_error": "In our tests of r²SCAN on three strongly magnetic metals, the net moment's fall with pressure was within 12% of the measured one in two of them, but three times too small in YFe₂, and in 29 crystals whose d ln m/d ln V was 1 or more, another meta-GGA found no magnetic order in half, and typically differed by a factor of two in the rest."}, "notes": ["r²SCAN can give V, Cr or Mn moments that are too large, or that the real metal lacks, and may then make it far too soft. In one test, on ten metals in which a third or more of the atoms were of those elements and had at least 1 μB, three bulk moduli were 24 to 43% below the measured ones, and the rest within 18%.", "The remaining notes are on the crystal's structure and ground state.", "r²SCAN can give a metal moments that are too large, or that the real one lacks, and can choose the wrong order.", "r²SCAN's large moments on Mn made several metals' volumes over 5% too large in our tests."], "caution": "The crystal's structure or ground state is in some doubt; see the notes after the results.", "structure": {"cell": {"a": 7.674, "b": 4.015, "c": 5.104, "beta": 93.61}, "sites": [["Mn", "4i", 0.3342, 0, 0.1249], ["Ga", "4i", 0.3397, 0, 0.624], ["Ge", "2a", 0, 0, 0]], "relaxed_in": "r²SCAN", "starting_structure": "a calculated one from the Alexandria database"}, "values": {"log_moment_slope_with_log_volume": 1.3, "hydrostatic_bulk_modulus_GPa": 72.2}, "ground_state": {"method": "r²SCAN", "program": "dft", "energy_above_hull_meV_per_atom": 97, "magnetic_order": "antiferromagnetic"}, "notes_on_the_results": {"notes": ["With 2% less and more volume (steps of 0.02 in ln V), and the shape and atoms relaxed, in the same magnetic order, the pressure changes by +1.53 and −1.36 GPa, which is a bulk modulus of 72.2 GPa. Each 1% of volume changes a by 0.40%, b by 0.30% and c by 0.30%, and the angles too.", "The integral of the spin density's size, which is 1.40 μB per atom, changes by −2.63% when squeezed and by +2.59% when stretched, so d ln m/d ln V is 1.30.", "The remaining notes are on the crystal's structure and ground state.", "The crystal's relaxation began in space group P-3m1 with 5 atoms in the primitive cell, and didn't keep that symmetry.", "Against the structure on which the magnetic orders were first compared, the lowest one's relaxation strains the crystal by up to 7.8% and shifts atoms by up to 0.06 Å."]}, "run_times": {"this_property": ["r²SCAN relaxation in a fixed cell, 7 runs (10 atoms, 576 k-points, spin-polarised): from 32 s to 51 s (both of those: 3 steps) on 16 vCPUs (AMD EPYC), summing to 4.5 min."]}}